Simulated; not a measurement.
{"formula": "RbBa2Ni2F9", "space_group": "R3m", "property": "relaxed structure and formation energy", "method": {"name": "r²SCAN+U (U = 2.4 eV on Ni)", "program": "dft", "known_error": "On oxides and halides with a U in our tests, it missed measured formation enthalpies by 0.03 eV per atom and volumes by 1% on average. Its competing phases and elements may have used any of our builds. Put on one zero, their energies agreed within 0.13 meV per atom in nine of ten, but about one magnetic run in fifty ended in another state."}, "notes": ["A learned potential took the relaxation's first steps, and DFT finished it. No distortion of lower symmetry was looked for, except any that an order of spins or orbitals brings, so the crystal may be unstable against one.", "The hull is built from a list of measured and predicted phases of these elements, in the same method. Most of those were relaxed by a learned potential and then loosely by DFT, which in a few left the potential's cell as it was.", "The energies of the metals with a U, and of O₂, F₂ and Cl₂, each have a shift that is fitted to measured formation enthalpies.", "In our tests on fluorides of Cr and Co, the method favoured the metal's higher valence by about 0.2 eV per metal atom, which bears on the energy above the hull.", "A label such as Ba1 counts that element's sites, in the structure's order.", "The formation energy is relative to bcc Rb, bcc Ba, Ni's fitted energy and F₂'s fitted energy.", "Our list of phases has no other structure of this formula, so none was compared.", "The relaxed crystal is itself among the listed phases, one from the Materials Project.", "In our tests on five chlorides and bromides, the gap in r²SCAN with a U was up to 1.5 eV too narrow. We have tested no fluoride, whose gap may be several eV too narrow.", "r²SCAN+U can choose the wrong magnetic order, or give one to a crystal that really has none."], "values": {"formation_energy_eV_per_atom": -3.245, "energy_above_hull_meV_per_atom": 3, "band_gap_eV": 5.26, "gap_is_direct": true, "least_direct_gap_eV": 5.26, "density_g_per_cm3": 5.32, "volume_Å3_per_atom": 14.46, "magnetic_order": "ferrimagnetic", "kind_of_order_is_decided_in_this_method": true, "net_moment_μB_per_formula_unit": 0.0, "dimensions_of_bonding": 3, "is_polar": true, "nearest_neighbours_Å": {"Ni–F": 1.95, "Ba–F": 2.68, "Rb–F": 2.85}, "neighbours": {"Rb": "12 F (3 at 2.85, 6 at 2.91 and 3 at 3.06 Å) [RbF₁₂ anticuboctahedron]", "Ba1": "12 F (3 at 2.73, 3 at 2.74 and 6 at 2.89 Å) [BaF₁₂ cuboctahedron]", "Ba2": "12 F (3 at 2.68, 6 at 2.93 and 3 at 3.08 Å) [BaF₁₂ anticuboctahedron]", "Ni1 and Ni2": "6 F at 1.95 to 2.07 Å [NiF₆ octahedron, angles 85 to 98°]", "F1": "2 Ni at 2.06 and 2.07 Å (175° apart), 3 Ba (2 at 2.89 and 1 at 3.08 Å) and 1 Rb at 3.06 Å", "F2": "1 Ni at 1.96 Å, 2 Ba at 2.68 and 2.73 Å and 2 Rb at 2.91 Å", "F3": "1 Ni at 1.95 Å, 3 Ba (1 at 2.74 and 2 at 2.93 Å) and 1 Rb at 2.85 Å"}, "shortest_distances_of_other_pairs_Å": {"Ba–Ni": 3.55, "Rb–Ni": 3.57, "Rb–Ba": 3.81}, "lowest_mixture_of_other_formulas": [{"formula": "Ba6Ni7F26", "space_group": "Immm", "share_of_atoms": 0.398, "formation_energy_eV_per_atom": -3.204, "structure_is_by_analogy": true}, {"formula": "RbNiF3", "space_group": "P6_3/mmc", "share_of_atoms": 0.357, "formation_energy_eV_per_atom": -2.647, "structure_is_from": "the Materials Project"}, {"formula": "BaF2", "space_group": "Fm-3m", "share_of_atoms": 0.245, "formation_energy_eV_per_atom": -4.197, "structure_is_from": "the Materials Project"}], "energy_above_that_mixture_meV_per_atom": 3}, "structure": {"cell": {"a": 5.787, "c": 20.94}, "sites": [["Rb", "3a", 0, 0, 0], ["Ba", "3a", 0, 0, 0.2152], ["Ba", "3a", 0, 0, 0.421], ["Ni", "3a", 0, 0, 0.6072], ["Ni", "3a", 0, 0, 0.8243], ["F", "9b", 0.1622, 0.8378, 0.5457], ["F", "9b", 0.1628, 0.8372, 0.3195], ["F", "9b", 0.1685, 0.8315, 0.7773]], "relaxed_in": "r²SCAN+U (U = 2.4 eV on Ni)", "before_relaxation": {"source": "a calculated one from the Alexandria database", "space_group": "R3m", "cell": {"a": 5.87, "c": 21.255}, "sites": [["Rb", "3a", 0, 0, 0], ["Ba", "3a", 0, 0, 0.2144], ["Ba", "3a", 0, 0, 0.4196], ["Ni", "3a", 0, 0, 0.6067], ["Ni", "3a", 0, 0, 0.8238], ["F", "9b", 0.1623, 0.8377, 0.5452], ["F", "9b", 0.163, 0.837, 0.3184], ["F", "9b", 0.1681, 0.8319, 0.7773]]}}, "notes_on_the_results": {"notes": ["Through its 12 F, Ba1 shares faces with 4 Ba and 6 Ni, and corners with 6 Ba. Through its 12 F, Ba2 shares faces with 4 Ba and 4 Ni, and corners with 6 Ba and 3 Ni. Through its 6 F, Ni1 shares faces with 4 Ba, and corners with 3 Ba and 3 Ni (Ni–F–Ni 175°). Through its 6 F, Ni2 shares faces with 6 Ba, and corners with 3 Ni (Ni–F–Ni 175°). That count leaves out Rb.", "Its opposed Ni moments are equal, as in an antiferromagnet, and it counts as ferrimagnetic only because no symmetry relates their sites.", "Occupations of the d shells' natural orbitals, out of 1 for each spin, with U = 2.4 eV on Ni: Ni1, majority 1.00 × 5 and minority 1.00 × 3, 0.11 × 2; Ni2, majority 1.00 × 5 and minority 1.00 × 3, 0.11 × 2.", "The band gap is direct, at the zone-boundary point k = (0.5, 0, 0.5). Both edges of the gap belong to the spin of the negative moments. Here k is in the reciprocal axes of the conventional cell."]}, "run_times": {"relaxation_and_ground_state": ["The learned potential PET-OMat, first guess at the structure, which DFT may not use (14 atoms): 11 s on 4 vCPUs (AMD EPYC).", "r²SCAN+U single point, 13 runs: from 8 s (14 atoms, 36 k-points, light settings) to 62 s (14 atoms, 196 k-points, spin-polarised) on 4 vCPUs (Intel Xeon), summing to 6.4 min.", "r²SCAN+U single point (28 atoms, 98 k-points, spin-polarised): 35 s on 16 vCPUs (Intel Xeon).", "r²SCAN+U relaxation (14 atoms, 4×4×4 k-mesh, spin-polarised, 5 steps): 16 s on 16 vCPUs (Intel Xeon).", "r²SCAN+U single point with band energies, 3 runs (14 atoms, 196 k-points, spin-polarised): from 12 s (bands at 18 k-points) to 25 s (bands at 49 k-points) on 16 vCPUs, summing to 55 s.", "Together these used 54 vCPU-minutes."]}}